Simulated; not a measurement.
{"formula": "TiNb2S6", "space_group": "C2/m", "property": "one free layer's structure and bands, and the energy to peel it off the crystal", "method": {"name": "r²SCAN+rVV10", "program": "dft", "known_error": "In our tests its exfoliation energies lay within the wide scatter of measurements for three crystals and 35% under the one measurement for a fourth, and of gapless layers only graphene has been compared, whose work function it put 0.3 eV too low."}, "notes": ["The layer's values leave out spin–orbit coupling.", "The shortest contact between the crystal's layers is S–S.", "The layer was relaxed with about 14 Å of vacuum between its images, keeping its symmetry, and wasn't tested for distortions or unstable vibrations. Its cell is converged to about 0.3% by its stress, with any steps made between relaxations in fixed cells.", "The space group and the ground state are the bulk crystal's, as are the sizes of the errors in the later notes, though their warnings about the method hold for the layer too."], "values": {"exfoliation_energy_meV_per_Å2": 23.8, "exfoliation_energy_meV_per_atom": 79, "layer_band_gap_eV": 0.0, "layer_states_at_fermi_level_per_eV_per_atom": 0.47, "layer_work_function_eV": 5.55, "layer_magnetic_order": "none", "layer_thickness_between_outermost_nuclei_Å": 3.06, "layer_strain_when_freed_percent": 0.0, "layer_spacing_in_the_crystal_Å": 5.86, "shortest_contact_between_layers_Å": 3.45}, "structure": {"free_layer": {"layer_group_in_its_standard_setting": "c2/m11", "cell": {"a": 3.378, "b": 8.964, "gamma": 100.86}, "columns": ["element", "x", "y", "height_Å"], "atoms": [["Ti", 0.0, 0.0, 0.0], ["Nb", 0.6664, 0.3328, -0.017], ["Nb", 0.3336, 0.6672, 0.017], ["S", 0.2231, 0.4462, -1.528], ["S", 0.8903, 0.7807, -1.481], ["S", 0.5538, 0.1076, -1.464], ["S", 0.4462, 0.8924, 1.464], ["S", 0.1097, 0.2193, 1.481], ["S", 0.7769, 0.5538, 1.528]], "relaxed_in": "r²SCAN+rVV10"}, "bulk_crystal": {"cell": {"a": 13.116, "b": 3.378, "c": 8.285, "beta": 108.32}, "sites": [["Ti", "2a", 0, 0, 0], ["Nb", "4i", 0.3321, 0, 0.6669], ["S", "4i", 0.0259, 0, 0.3042], ["S", "4i", 0.3101, 0, 0.3587], ["S", "4i", 0.3631, 0, 0.9756]], "relaxed_in": "r²SCAN+rVV10", "starting_structure": "a calculated one from the Alexandria database"}}, "ground_state": {"method": "r²SCAN+rVV10", "program": "dft", "energy_above_hull_meV_per_atom": 32, "magnetic_order": "none"}, "run_times": {"this_property": ["r²SCAN+rVV10 single point, 12 runs (9 atoms): from 8 s (112 k-points, cell with vacuum) to 28 s (1,344 k-points) on 16 vCPUs (AMD EPYC), summing to 4.1 min.", "r²SCAN+rVV10 relaxation in a fixed cell, 4 runs (9 atoms, 112 k-points, cell with vacuum): from 15 s to 18 s (both of those: 4 steps) on 16 vCPUs (AMD EPYC), summing to 65 s.", "r²SCAN+rVV10 single point with band energies (9 atoms, 112 k-points, bands at 157 k-points, cell with vacuum): 23 s on 16 vCPUs (AMD EPYC).", "Together these used 89 vCPU-minutes."]}}